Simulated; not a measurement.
{"formula": "CaMn2SnO6", "space_group": "R3", "property": "electronic permittivity and Born charges", "method": {"name": "HSE06 perturbation theory, with the ions held, on the structure from r²SCAN+U (U = 1.7 eV on Mn), in its magnetic order", "program": "dft", "known_error": "In our tests of HSE06 on 15 magnetic insulators, beside four in which it gave no value or didn't finish, the electronic permittivity was typically 6% from the measured one, and no crystal's mean error was much over 10%, except in two compounds of Eu, whose values were 20 and 51% too high."}, "notes": ["The indices and the reflectance, at normal incidence, hold well below the gap and above the vibrations, and the polarisability is by Clausius and Mossotti's relation. A single permittivity is a mean over directions, and the single index and the reflectance follow from the mean electronic permittivity. The principal indices are listed lowest first, and the birefringence is their spread.", "Tensors have x along a and y in the plane of a and b, and a Born tensor is that of the atom at its site's listed position, with a row for each direction of the field. An element's sites are numbered in the structure's order.", "The structure's stability wasn't tested in HSE06.", "The values leave out spin–orbit coupling.", "The remaining notes are on the crystal's structure and ground state.", "In our tests on oxides, the gap in r²SCAN with a U missed measured ones by 0.5 eV on average, and was about as often too wide as too narrow.", "r²SCAN+U can choose the wrong magnetic order, or give one to a crystal that really has none."], "caution": "Some of these results are doubtful; see the notes after them.", "structure": {"cell": {"a": 5.279, "c": 14.462}, "sites": [["Ca", "3a", 0, 0, 0], ["Mn", "3a", 0, 0, 0.213], ["Mn", "3a", 0, 0, 0.7265], ["Sn", "3a", 0, 0, 0.5197], ["O", "9b", 0.0372, 0.365, 0.7952], ["O", "9b", 0.0766, 0.7392, 0.2825]], "relaxed_in": "r²SCAN+U (U = 1.7 eV on Mn)", "starting_structure": "a calculated one from the Alexandria database"}, "values": {"electronic_permittivity": 5.92, "refractive_index": 2.43, "principal_refractive_indices": [2.335, 2.482, 2.482], "birefringence": 0.146, "reflectance_below_the_gap": 0.174, "electronic_polarisability_Å3_per_formula_unit": 17.3, "electronic_permittivity_tensor": [[6.16, 0, 0], [0, 6.16, 0], [0, 0, 5.45]], "born_charges_e": [{"site": "Ca", "mean": 2.53, "tensor": [[2.42, -0.09, 0], [0.09, 2.42, 0], [0, 0, 2.76]]}, {"site": "Mn1", "mean": 3.7, "tensor": [[4.08, -0.56, 0], [0.56, 4.08, 0], [0, 0, 2.95]]}, {"site": "Mn2", "mean": 2.74, "tensor": [[2.67, 0.02, 0], [-0.02, 2.67, 0], [0, 0, 2.89]]}, {"site": "Sn", "mean": 3.97, "tensor": [[4.71, -0.14, 0], [0.14, 4.71, 0], [0, 0, 2.49]]}, {"site": "O1", "mean": -2.24, "tensor": [[-2.08, -0.36, 0.03], [-0.82, -2.54, -0.8], [-0.03, -0.87, -2.11]]}, {"site": "O2", "mean": -2.07, "tensor": [[-2.32, 0.78, -0.25], [0.73, -2.31, 0.39], [-0.14, 0.68, -1.59]]}]}, "ground_state": {"method": "r²SCAN+U", "program": "dft", "energy_above_hull_meV_per_atom": 58, "magnetic_order": "ferromagnetic"}, "notes_on_the_results": {"notes": ["Where the gap without exact exchange is narrow or closed, as it is here, HSE06's electronic permittivity can be far off."]}, "run_times": {"this_property": ["HSE06 single point (10 atoms, 4×4×4 k-mesh, spin-polarised): 17 s on 16 vCPUs (AMD EPYC).", "HSE06 DFPT permittivity and Born charges with their ground state (10 atoms, 4×4×4 k-mesh, further k-points of its own for the field's response, spin-polarised): 3.4 min on 16 vCPUs (Intel Xeon).", "Together these used 58 vCPU-minutes."]}}